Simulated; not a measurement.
{"formula": "CrTiF6", "space_group": "P-1", "property": "altermagnetism and spin splitting", "method": {"name": "r²SCAN+U (U = 1 eV on Cr and 1.4 eV on Ti)", "program": "dft", "known_error": "Its classing of a given order agreed with a second analysis for all 137 antiferromagnets in our tests, so it is as sure as the calculated order and structure."}, "notes": ["The remaining notes are on the crystal's structure and ground state.", "In our tests on five chlorides and bromides, the gap in r²SCAN with a U was up to 1.5 eV too narrow. We have tested no fluoride, whose gap may be several eV too narrow.", "r²SCAN+U can choose the wrong magnetic order, or give one to a crystal that really has none.", "With a U, an order of the d orbitals can distort a crystal far more than it really does."], "structure": {"cell": {"a": 4.994, "b": 5.044, "c": 5.373, "alpha": 90.02, "beta": 117.6, "gamma": 119.23}, "sites": [["Cr", "1a", 0, 0, 0], ["Ti", "1g", 0, 0.5, 0.5], ["F", "2i", 0.1145, 0.873, 0.7461], ["F", "2i", 0.125, 0.7521, 0.241], ["F", "2i", 0.4903, 0.3572, 0.2376]], "relaxed_in": "r²SCAN+U (U = 1 eV on Cr and 1.4 eV on Ti)", "starting_structure": "a calculated one from the Open Quantum Materials Database"}, "values": {"is_altermagnet": false, "largest_spin_moment_within_a_sphere_μB": 2.43}, "ground_state": {"method": "r²SCAN+U", "program": "dft", "energy_above_hull_meV_per_atom": 0, "magnetic_order": "antiferromagnetic"}, "notes_on_the_results": {"notes": ["In the calculated order, spins are parallel out to 3.68 Å, and opposed in all of the Cr–Ti pairs at 3.71 Å and in all of the Cr–Cr pairs at 4.99 Å. The real crystal's pattern can be another.", "It isn't an altermagnet, since a translation takes one spin's atoms to the other's, which makes the two spins' bands the same at every k-point. None of the orders that were searched is one.", "The remaining notes are on the crystal's structure and ground state.", "The crystal's relaxation began in space group R-3 with 8 atoms in the primitive cell, and didn't keep that symmetry."]}}